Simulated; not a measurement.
{"material": "amorphous Si₅₇H₃₅C₈ at 2.213 g/cm³", "family": "covalent amorphous films", "design": {"base": "Si", "second": "H", "second_percent": 35, "third": "C", "third_percent": 8, "fourth": null, "fourth_percent": 0, "packing": 102}, "nominal_atomic_percent": {"C": 8.0, "H": 35.0, "Si": 57.0}, "method": "One cell of this glass, which learned potentials quenched from the melt and DFT then relaxed. One cell's values scatter about the glass's. Springs hindered gas molecules from forming while it was hot, and where there is Si they also hinder any O from bonding to C or H. The density is an input. So fast a quench leaves far more dangling bonds than a real film has, and the composition may really crystallise or unmix. VASP then calculated the cells in r²SCAN+rVV10 at one k-point, without spin. A learned potential proposes how the ions follow a strain or a field, and directions in which it slides are pinned. That can leave one cell's modulus a fifth too high. The moduli are Voigt's averages, an upper bound. Neighbours are counted within 0.4 Å of the sum of their covalent radii but not across four-membered rings, and their means are over the atoms other than hydrogen. The mean bond length averages each kind of bond's median, and leaves out bonds to hydrogen. The formation energy is from the elements' crystals and molecules, with no correction. The electrons' responses are plain r²SCAN's. The spectrum is of independent electrons on a finer mesh, with the empty bands raised by HSE06's shift. The index is at 633 nm, from ε∞ in a finite field, with that spectrum's dispersion.", "check_against_measurements": {"summary": "Against measurements on deposited films, at their measured densities, this method's mean error, and its root-mean-square error in a change, were: Young's modulus 15% high and 31% (9 cases, and 4 with no value); index 31% high and 76% (10 cases, and 7 with no value); dielectric constant κ 4% low and 23% (13 cases, and 1 with no value). Over amorphous materials of all sorts, they were 1% high and 2% for 50 bond lengths, and 1% high and 13% for 53 coordination numbers. The index did no better than predicting no change. No formation energy or thermal conductivity was compared.", "properties": {"Young's modulus": {"bar": "missed, with an error in a change of 31%, against a bar of 22% and 143% for predicting no change", "least_change_taken_as_resolved": "37%"}, "dielectric constant κ": {"bar": "missed, with an error in a change of 23%, against a bar of 15% and 40% for predicting no change", "least_change_taken_as_resolved": "27%"}, "mean bond length": {"bar": "missed, with an error in a change of 2.7% among films, against a bar of 2% and 22% for predicting no change", "least_change_taken_as_resolved": "4%"}, "mean coordination number": {"bar": "missed, with an error in a change of 13% (15% among films), against a bar of 10% and 69% for predicting no change", "least_change_taken_as_resolved": "17%"}}, "failed": {"refractive index": "an error in a change of 76%, against a bar of 3.5% and 18% for predicting no change"}}, "caution": "Some of these results are doubtful; see the notes after them.", "atoms_in_the_cell": {"C": 10, "H": 46, "Si": 75}, "density_g_per_cm3": 2.213, "youngs_modulus_gpa": 85.955, "mean_coordination": 4.012, "mean_bond_length_angstrom": 2.275, "formation_energy_ev_per_atom": 0.15, "pressure_gpa": 8.027, "static_dielectric_constant": 13.323, "refractive_index": 3.746, "bulk_modulus_gpa": 74.113, "shear_modulus_gpa": 32.89, "electronic_dielectric_constant": 11.625, "hse06_gap_between_levels_at_gamma_ev": 0.956, "failures": [], "structure_from_the_learned_potential": {"cubic_cell_side_angstrom": 11.948, "positions_angstrom": {"C": [[5.751, 9.429, 9.121], [2.333, 11.428, 9.265], [4.455, 7.809, 5.624], [2.485, 10.185, 2.017], [0.241, 11.769, 0.479], [3.629, 0.582, 6.02], [4.171, 9.211, 6.166], [1.935, 10.293, 3.423], [1.575, 8.667, 10.675], [1.72, 8.987, 4.152]], "H": [[0.329, 11.729, 1.56], [2.95, 7.758, 2.035], [2.585, 10.943, 4.007], [4.95, 11.685, 8.133], [2.228, 8.522, 9.818], [11.783, 9.278, 1.732], [4.531, 6.231, 11.39], [3.996, 8.528, 11.729], [4.803, 9.806, 9.49], [1.791, 11.415, 8.325], [5.551, 8.866, 8.215], [5.086, 9.784, 6.306], [4.52, 1.112, 6.334], [3.485, 9.754, 2.001], [0.139, 10.749, 0.115], [4.228, 11.834, 2.773], [4.089, 7.716, 9.435], [4.272, 7.73, 4.556], [3.893, 11.825, 5.242], [2.117, 9.273, 11.396], [2.567, 8.316, 4.073], [1.158, 0.247, 0.074], [1.442, 10.994, 6.011], [3.071, 10.633, 9.249], [3.783, 4.633, 0.362], [3.861, 10.869, 11.604], [0.959, 9.364, 8.156], [2.818, 0.445, 9.382], [1.067, 0.824, 3.459], [6.393, 10.247, 8.815], [2.898, 1.291, 5.645], [11.392, 10.524, 9.133], [1.843, 9.573, 1.392], [1.51, 9.143, 5.207], [2.549, 11.163, 1.55], [5.506, 7.541, 5.769], [4.927, 9.689, 3.721], [3.649, 9.201, 7.126], [3.547, 9.771, 5.482], [1.647, 11.267, 10.089], [0.861, 8.456, 3.755], [6.207, 2.373, 7.236], [0.702, 9.228, 10.348], [6.123, 11.308, 5.494], [3.211, 0.048, 6.864], [0.973, 10.81, 3.381]], "Si": [[3.497, 6.538, 6.584], [6.692, 8.403, 10.35], [10.717, 6.805, 11.346], [5.551, 0.468, 9.257], [0.044, 6.401, 2.72], [10.517, 11.388, 4.364], [9.291, 1.667, 1.673], [6.698, 5.99, 8.235], [5.746, 2.105, 4.107], [1.127, 2.58, 8.045], [11.086, 11.676, 8.242], [8.503, 2.615, 8.918], [6.956, 4.954, 6.215], [8.789, 3.738, 6.931], [0.153, 11.712, 6.069], [9.264, 7.926, 0.747], [8.117, 9.562, 11.664], [6.913, 0.235, 4.592], [8.369, 9.142, 7.012], [10.417, 8.347, 6.24], [11.288, 4.414, 1.774], [10.693, 0.83, 11.89], [1.359, 5.098, 10.297], [6.907, 4.153, 9.588], [3.284, 4.305, 6.036], [3.772, 3.329, 11.324], [7.005, 11.432, 0.458], [4.496, 6.546, 8.635], [1.5, 2.855, 11.086], [10.449, 3.361, 9.824], [1.496, 3.588, 4.755], [5.229, 4.116, 4.99], [1.264, 6.593, 6.721], [9.939, 3.277, 3.202], [8.363, 4.943, 3.072], [8.932, 0.578, 5.549], [8.92, 11.573, 11.02], [10.337, 5.116, 8.13], [8.913, 11.35, 7.505], [10.082, 4.609, 11.71], [8.177, 7.656, 8.759], [2.999, 4.702, 1.741], [5.803, 7.167, 2.042], [7.727, 4.533, 11.71], [9.667, 11.377, 2.16], [1.238, 3.209, 1.36], [2.002, 6.727, 1.578], [0.273, 5.613, 4.851], [6.207, 9.129, 3.23], [9.893, 9.214, 4.221], [5.087, 7.532, 11.833], [4.986, 11.806, 11.379], [1.045, 7.059, 11.472], [3.503, 4.781, 9.6], [7.402, 11.03, 2.634], [7.781, 6.271, 1.298], [0.287, 2.063, 6.011], [10.396, 7.192, 9.144], [0.673, 4.83, 8.118], [4.128, 1.364, 2.67], [11.856, 1.567, 9.732], [10.053, 2.588, 5.423], [6.623, 3.552, 2.588], [7.308, 2.452, 0.687], [10.235, 6.059, 5.93], [5.478, 2.611, 8.533], [8.209, 6.296, 4.892], [0.084, 8.246, 7.781], [3.338, 3.158, 8.003], [10.804, 8.351, 2.342], [7.832, 0.442, 9.189], [1.924, 1.98, 3.109], [4.952, 5.13, 2.903], [7.751, 8.564, 4.836], [5.039, 1.838, 0.559]]}}, "structure_relaxed_by_dft": {"cubic_cell_side_angstrom": 11.948, "positions_angstrom": {"C": [[5.741, 9.438, 9.128], [2.308, 11.4, 9.172], [4.475, 7.816, 5.656], [2.497, 10.21, 2.011], [0.244, 11.728, 0.418], [3.598, 0.572, 6.02], [4.182, 9.222, 6.191], [1.942, 10.305, 3.417], [1.607, 8.686, 10.678], [1.739, 9.001, 4.158]], "H": [[0.298, 11.689, 1.505], [2.96, 7.81, 2.043], [2.585, 10.969, 4.004], [4.926, 11.687, 8.106], [2.244, 8.533, 9.806], [11.855, 9.296, 1.74], [4.648, 6.19, 11.403], [4.057, 8.489, 11.72], [4.777, 9.783, 9.5], [1.737, 11.376, 8.246], [5.565, 8.867, 8.216], [5.092, 9.821, 6.276], [4.458, 1.154, 6.346], [3.507, 9.79, 1.988], [0.143, 10.705, 0.047], [4.236, 11.804, 2.827], [4.109, 7.728, 9.462], [4.333, 7.741, 4.577], [3.918, 11.812, 5.259], [2.164, 9.293, 11.392], [2.603, 8.342, 4.11], [1.179, 0.206, 0.037], [1.41, 10.998, 5.956], [3.067, 10.622, 9.134], [3.927, 4.732, 0.478], [3.743, 10.932, 11.584], [0.998, 9.339, 8.133], [2.774, 0.432, 9.281], [0.994, 0.843, 3.392], [6.373, 10.273, 8.828], [2.844, 1.24, 5.605], [11.379, 10.47, 9.015], [1.86, 9.595, 1.377], [1.494, 9.173, 5.209], [2.545, 11.2, 1.555], [5.523, 7.537, 5.839], [4.899, 9.699, 3.779], [3.703, 9.211, 7.177], [3.506, 9.753, 5.528], [1.644, 11.218, 10.013], [0.9, 8.444, 3.743], [6.224, 2.377, 7.277], [0.723, 9.247, 10.367], [6.117, 11.361, 5.592], [3.179, 0.036, 6.865], [0.973, 10.814, 3.372]], "Si": [[3.486, 6.556, 6.608], [6.718, 8.416, 10.341], [10.756, 6.784, 11.357], [5.524, 0.444, 9.255], [0.042, 6.438, 2.716], [10.464, 11.39, 4.343], [9.366, 1.631, 1.564], [6.699, 5.974, 8.24], [5.709, 2.137, 4.116], [1.138, 2.555, 8.082], [11.022, 11.636, 8.15], [8.433, 2.594, 8.931], [6.957, 4.94, 6.222], [8.772, 3.709, 6.934], [0.124, 11.721, 6.005], [9.298, 7.908, 0.754], [8.156, 9.542, 11.652], [6.859, 0.291, 4.647], [8.32, 9.123, 6.999], [10.392, 8.315, 6.27], [11.331, 4.432, 1.763], [10.755, 0.827, 11.731], [1.388, 5.096, 10.32], [6.859, 4.162, 9.628], [3.273, 4.32, 6.092], [3.707, 3.381, 11.457], [6.902, 11.3, 0.469], [4.491, 6.551, 8.657], [1.481, 2.839, 11.068], [10.398, 3.355, 9.757], [1.52, 3.566, 4.772], [5.21, 4.125, 5.04], [1.25, 6.574, 6.722], [9.976, 3.228, 3.155], [8.388, 4.889, 3.088], [8.907, 0.61, 5.537], [8.857, 11.611, 11.08], [10.33, 5.149, 8.154], [8.853, 11.34, 7.467], [10.115, 4.582, 11.692], [8.169, 7.64, 8.754], [3.075, 4.751, 1.825], [5.868, 7.212, 2.077], [7.741, 4.522, 11.732], [9.624, 11.336, 2.143], [1.32, 3.284, 1.335], [2.033, 6.753, 1.601], [0.292, 5.586, 4.832], [6.195, 9.193, 3.263], [9.888, 9.191, 4.25], [5.167, 7.506, 11.84], [4.909, 11.823, 11.38], [1.089, 7.067, 11.475], [3.549, 4.784, 9.671], [7.355, 11.112, 2.673], [7.828, 6.26, 1.336], [0.283, 2.072, 6.034], [10.399, 7.215, 9.168], [0.676, 4.829, 8.146], [4.11, 1.331, 2.698], [11.738, 1.506, 9.61], [10.065, 2.612, 5.413], [6.633, 3.54, 2.583], [7.326, 2.424, 0.694], [10.229, 6.011, 5.896], [5.463, 2.6, 8.567], [8.191, 6.271, 4.88], [0.085, 8.24, 7.789], [3.34, 3.173, 8.061], [10.825, 8.415, 2.338], [7.806, 0.401, 9.194], [1.895, 1.983, 3.073], [5.032, 5.182, 2.962], [7.736, 8.542, 4.829], [5.036, 1.848, 0.594]]}}, "notes_on_the_results": {"known_limit": "A later test found that the cells of amorphous Si₅₇H₃₅C₈ at 2.213 g/cm³ (a packing of 102) have partly unmixed. On average, Si is 91% of the atoms in a cell's richer half and 34% in the other, where a random mix would give about 64% and 50%. The means over the cells may therefore depend on their size, and needn't be a uniform film's. "}, "run_times": ["melt and quenches on learned NEPs in LAMMPS, and an anneal on PET-MAD-S 1.6, 6 runs (131 to 132 atoms): 5,838 to 6,017 s each on 4 vCPUs (AMD EPYC).", "r²SCAN+rVV10 relaxation in VASP, 6 runs (131 to 132 atoms): 565 to 2,003 s each on 16 vCPUs (AMD EPYC).", "r²SCAN response to a field in VASP, with no result: 111 s on 16 vCPUs (AMD EPYC).", "r²SCAN+rVV10 elastic constants in VASP, 6 runs (131 to 132 atoms): 664 to 1,600 s each on 16 vCPUs (AMD EPYC, Intel Xeon).", "HSE06 levels in VASP, 4 runs (131 to 132 atoms): 90 to 124 s each on 16 vCPUs (AMD EPYC, Intel Xeon).", "r²SCAN optical spectrum in VASP, 4 runs (131 to 132 atoms): 415 to 835 s each on 16 vCPUs (AMD EPYC, Intel Xeon).", "r²SCAN response to a field in VASP, 3 runs (131 to 132 atoms): 1,299 to 3,548 s each on 16 vCPUs (AMD EPYC).", "r²SCAN+rVV10 force constants in VASP, 3 runs (131 to 132 atoms): 480 to 1,042 s each on 16 vCPUs (AMD EPYC, Intel Xeon)."]}